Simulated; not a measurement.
{"material": "MoAl₅ on O-terminated diamond(111)", "family": "contacts to diamond", "design": {"semiconductor": "diamond", "face": "(111)", "contact": "MoAl5", "termination": "O"}, "name": "MoAl₅ on O-terminated diamond(111)", "semiconductor": "diamond", "semiconductor_face": "(111)", "contact": "MoAl5", "contact_structure": "relaxed from COD 1522874", "contact_space_group": "P6_322", "spin": "none, so any magnetic order is left out", "terminating_element": "O", "segregated_element": null, "method": "Periodic cells of alternating semiconductor and contact, each with two interfaces and its own orientation of the contact, which takes the strain. The learned potential PET-MAD chose each cell's endings and arrangement. Our DFT code then relaxed all but the semiconductor's middle in r²SCAN (PAW, 480 eV). A barrier joins r²SCAN's Fermi level to the bulk's HSE06 band edges through the electrostatic potential in that middle, with spin–orbit coupling in the valence edge. It and the interface energy are means of the cell's two interfaces. The interface energy is against the bulk semiconductor and the strained contact, whose strain energy is the learned potential's, at the chemical potentials given, which are in the middle of any range that is left free, and against the pure element for any added atoms. That with no reservoir has each cell at the potentials that favour it least, of those that the two crystals allow. A relaxation has settled once its forces are under 0.12 eV/Å and the next step promises under 0.03 eV, or once they are under 0.35 eV/Å and two steps have gained under 0.03 eV.", "check_against_measurements": {"summary": "This method failed its comparison with measurements on such contacts. Against published hole barriers of 38 contacts on bare or terminated diamond, it was 0.62 eV off (root mean square), and 0.31 eV too high on average. The difference between two contacts or terminations was 0.66 eV off, which ties with the 0.67 eV of predicting none. Compounds and interface energies are unchecked. That comparison came before terminated faces were made to keep their order, and a rerun of most of those cases was no better. The calculated gap is 5.30 eV, against a measured 5.47 (as quoted by Baumann and Nemanich, Journal of Applied Physics 83, 2072, 1998). So these values are this method's, and aren't known to be a real contact's.", "properties": {}}, "notes": ["with one cell, the barrier is that of the arrangement found, and another search could give a different one", "the interface energy includes the added atoms' binding, against their own gas or crystal, so it can be negative", "every interface is clean and at 0 K; the search lets the outer 3 to 4 Å of each crystal mix, which for a reactive metal can take up most or all of the contact, as that may be only 11 Å thick", "the search is short and can miss the lowest arrangement, and the barriers have no image lowering or band bending", "the k-mesh is shifted to leave out the zone's centre, so states at a band's very edge aren't sampled; a negative barrier means that the Fermi level lies in the band, and its size is rough", "VASP supplied the band edges' small steps from the k-mesh to the true extrema, and the spin–orbit shift", "each face has one terminating atom for each of its outer atoms, and the search favoured arrangements that keep that layer on it under the contact"], "electron_barrier_eV": 3.03, "hole_barrier_eV": 2.27, "hse06_band_gap_eV": 5.3, "interface_energy_J_per_m2": -5.26, "interface_energy_with_no_reservoir_J_per_m2": -5.08, "values_are": "means over the cells", "cells_without_a_result": 0, "barrier_standard_error_eV": 0.52, "barrier_standard_error_is": "from the 0.52 eV by which such a contact's cells usually scatter", "chemical_potentials_against_the_elements_eV": {"C": 0.0, "Mo": -0.8, "Al": -0.16}, "cells": [{"contact_face": "(0001)", "contact_strains_percent": [3.3, 3.3], "area_angstrom2": 22.0, "formula": "C80Al23Mo4O8", "electron_barrier_eV": 3.03, "hole_barrier_eV": 2.27, "interface_energy_J_per_m2": -5.26, "k_mesh": [6, 6, 1], "largest_force_eV_per_angstrom": 0.303, "relaxation_settled": true, "thickest_mixed_layer_angstrom": 0.0, "contact_atoms": 27, "contact_atoms_over_3.6_angstrom_from_the_semiconductors": 21, "structure_from_the_learned_potential": {"lattice_angstrom": [[5.035, 0.0, 0.0], [-2.518, 4.361, 0.0], [0.107, -1.491, 42.063]], "species": ["Al", "Al", "Mo", "Al", "Al", "Al", "O", "O", "O", "O", "C", "C", "C", "C", "C", "C", "C", "C", "C", "C", "C", "C", "C", "C", "C", "C", "C", "C", "C", "C", "C", "C", "C", "C", "C", "C", "C", "C", "C", "C", "C", "C", "C", "C", "C", "C", "C", "C", "C", "C", "C", "C", "C", "C", "C", "C", "C", "C", "C", "C", "C", "C", "C", "C", "C", "C", "C", "C", "C", "C", "C", "C", "C", "C", "C", "C", "C", "C", "C", "C", "C", "C", "C", "C", "C", "C", "C", "C", "C", "C", "O", "O", "O", "O", "Al", "Al", "Al", "Al", "Mo", "Al", "Al", "Al", "Al", "Al", "Al", "Mo", "Al", "Al", "Al", "Al", "Al", "Mo", "Al", "Al", "Al"], "cartesian_positions_angstrom": [[-2.045, 3.642, -14.656], [0.455, 2.56, -14.563], [3.249, 0.905, -14.481], [1.156, 0.914, -12.869], [1.035, 3.862, -12.267], [3.672, 2.2, -12.121], [2.341, 3.018, -11.285], [1.178, 0.74, -11.178], [-0.113, 2.993, -11.106], [3.604, 0.812, -10.988], [0.669, 1.065, -9.971], [1.919, 3.252, -9.952], [0.516, 2.602, -9.914], [4.302, 0.431, -9.87], [2.497, 2.923, -8.529], [1.229, 0.749, -8.528], [0.03, 2.888, -8.462], [3.816, 0.708, -8.441], [2.515, 1.456, -8.066], [-1.258, 3.641, -8.067], [1.26, 3.632, -7.881], [0.004, 1.455, -7.875], [2.513, 1.459, -6.455], [-1.266, 3.635, -6.456], [1.26, 3.629, -6.387], [0.002, 1.456, -6.383], [3.767, 2.186, -5.917], [2.508, 0.005, -5.928], [0.003, -0.002, -5.898], [1.264, 2.177, -5.889], [3.768, 2.184, -4.367], [2.507, 0.005, -4.376], [1.261, 2.178, -4.356], [2.519, 4.36, -4.362], [1.256, 0.726, -3.846], [-0.005, 2.911, -3.857], [3.77, 0.727, -3.858], [2.516, 2.908, -3.847], [1.259, 0.727, -2.313], [0.0, 2.907, -2.313], [3.777, 0.727, -2.313], [2.518, 2.907, -2.313], [2.518, 1.454, -1.799], [1.259, 3.634, -1.799], [0.0, 1.454, -1.799], [-1.259, 3.634, -1.799], [2.518, 1.454, -0.257], [1.259, 3.634, -0.257], [0.0, 1.454, -0.257], [-1.259, 3.634, -0.257], [-1.259, 2.18, 0.257], [-2.518, 4.361, 0.257], [1.259, 2.18, 0.257], [0.0, 4.361, 0.257], [-1.259, 2.18, 1.799], [-2.518, 4.361, 1.799], [1.259, 2.18, 1.799], [0.0, 4.361, 1.799], [0.0, 2.907, 2.313], [1.259, 0.727, 2.313], [2.518, 2.907, 2.313], [3.777, 0.727, 2.313], [0.004, 2.908, 3.847], [1.26, 0.728, 3.858], [2.519, 2.91, 3.848], [3.777, 0.73, 3.856], [-1.256, 3.627, 4.356], [1.261, 3.631, 4.359], [2.519, 1.461, 4.364], [-0.001, 1.461, 4.366], [-1.263, 3.629, 5.89], [1.26, 3.626, 5.893], [2.518, 1.462, 5.913], [0.002, 1.462, 5.919], [-2.519, 4.358, 6.387], [-0.002, 4.357, 6.378], [1.263, 2.183, 6.45], [-1.259, 2.185, 6.446], [-0.007, -0.003, 7.879], [-0.003, 4.365, 7.869], [1.25, 2.186, 8.062], [-1.255, 2.188, 8.061], [3.772, 0.691, 8.436], [1.254, 0.69, 8.444], [2.513, 2.933, 8.524], [-0.001, 2.947, 8.529], [1.258, 0.136, 9.882], [3.774, 0.173, 9.897], [0.011, 3.616, 9.946], [2.506, 3.623, 9.948], [3.743, 1.014, 10.948], [1.266, 0.854, 11.057], [0.002, 3.059, 11.248], [2.54, 3.121, 11.279], [1.297, 2.222, 12.176], [-1.196, 3.88, 12.35], [3.932, 0.866, 12.654], [0.679, 3.666, 14.498], [0.794, 0.885, 14.498], [3.188, 2.4, 14.595], [-0.04, 2.315, 16.687], [2.426, 0.815, 16.667], [2.395, 3.846, 16.683], [3.272, 2.333, 18.846], [0.765, 0.876, 18.838], [0.755, 3.776, 18.833], [-0.897, 3.825, 21.011], [4.142, 0.828, 21.002], [1.54, 2.322, 21.006], [3.262, 2.317, 23.154], [0.775, 3.78, 23.174], [0.748, 0.874, 23.188], [-0.057, 2.369, 25.313], [2.378, 0.778, 25.326], [2.425, 3.829, 25.355]]}, "structure_relaxed_in_r2scan": {"lattice_angstrom": [[5.035, 0.0, 0.0], [-2.518, 4.361, 0.0], [0.143, -1.517, 42.081]], "species": ["Al", "Al", "Mo", "Al", "Al", "Al", "O", "O", "O", "O", "C", "C", "C", "C", "C", "C", "C", "C", "C", "C", "C", "C", "C", "C", "C", "C", "C", "C", "C", "C", "C", "C", "C", "C", "C", "C", "C", "C", "C", "C", "C", "C", "C", "C", "C", "C", "C", "C", "C", "C", "C", "C", "C", "C", "C", "C", "C", "C", "C", "C", "C", "C", "C", "C", "C", "C", "C", "C", "C", "C", "C", "C", "C", "C", "C", "C", "C", "C", "C", "C", "C", "C", "C", "C", "C", "C", "C", "C", "C", "C", "O", "O", "O", "O", "Al", "Al", "Al", "Al", "Mo", "Al", "Al", "Al", "Al", "Al", "Al", "Mo", "Al", "Al", "Al", "Al", "Al", "Mo", "Al", "Al", "Al"], "cartesian_positions_angstrom": [[-2.042, 3.698, -14.648], [0.459, 2.537, -14.567], [3.193, 0.933, -14.484], [1.19, 0.966, -12.818], [1.071, 3.838, -12.32], [3.683, 2.185, -12.151], [2.361, 3.003, -11.274], [1.224, 0.71, -11.127], [-0.086, 2.974, -11.134], [3.657, 0.794, -11.027], [0.677, 1.061, -9.958], [1.921, 3.248, -9.956], [0.517, 2.596, -9.928], [4.313, 0.424, -9.884], [2.481, 2.92, -8.532], [1.22, 0.756, -8.523], [0.013, 2.898, -8.469], [3.804, 0.712, -8.45], [2.505, 1.458, -8.06], [-1.277, 3.646, -8.069], [1.241, 3.637, -7.893], [-0.01, 1.464, -7.88], [2.508, 1.46, -6.456], [-1.269, 3.64, -6.461], [1.254, 3.632, -6.399], [-0.003, 1.46, -6.39], [3.764, 2.189, -5.923], [2.507, 0.006, -5.928], [-0.004, -0.0, -5.901], [1.258, 2.184, -5.894], [3.774, 2.186, -4.374], [2.51, 0.001, -4.376], [1.261, 2.178, -4.361], [2.523, 4.358, -4.364], [1.258, 0.728, -3.851], [-0.001, 2.909, -3.858], [3.773, 0.727, -3.862], [2.516, 2.906, -3.852], [1.259, 0.727, -2.313], [0.0, 2.907, -2.313], [3.777, 0.727, -2.313], [2.518, 2.907, -2.313], [2.518, 1.454, -1.799], [1.259, 3.634, -1.799], [0.0, 1.454, -1.799], [-1.259, 3.634, -1.799], [2.518, 1.454, -0.257], [1.259, 3.634, -0.257], [0.0, 1.454, -0.257], [-1.259, 3.634, -0.257], [-1.259, 2.18, 0.257], [-2.518, 4.361, 0.257], [1.259, 2.18, 0.257], [0.0, 4.361, 0.257], [-1.259, 2.18, 1.799], [-2.518, 4.361, 1.799], [1.259, 2.18, 1.799], [0.0, 4.361, 1.799], [0.0, 2.907, 2.313], [1.259, 0.727, 2.313], [2.518, 2.907, 2.313], [3.777, 0.727, 2.313], [-0.003, 2.91, 3.851], [1.262, 0.729, 3.861], [2.518, 2.906, 3.849], [3.779, 0.725, 3.859], [-1.262, 3.629, 4.36], [1.259, 3.626, 4.364], [2.522, 1.459, 4.372], [0.001, 1.46, 4.368], [-1.259, 3.63, 5.892], [1.26, 3.634, 5.9], [2.52, 1.462, 5.923], [0.002, 1.463, 5.921], [-2.514, 4.359, 6.391], [-0.004, 4.359, 6.392], [1.261, 2.187, 6.454], [-1.258, 2.187, 6.456], [0.0, 0.004, 7.882], [-0.002, 4.369, 7.882], [1.251, 2.19, 8.063], [-1.262, 2.183, 8.067], [3.777, 0.689, 8.438], [1.256, 0.698, 8.451], [2.513, 2.936, 8.532], [-0.006, 2.942, 8.532], [1.262, 0.132, 9.889], [3.776, 0.159, 9.897], [0.008, 3.608, 9.949], [2.51, 3.615, 9.956], [3.761, 1.008, 10.933], [1.278, 0.831, 11.071], [-0.004, 3.047, 11.234], [2.537, 3.1, 11.274], [1.273, 2.216, 12.19], [-1.2, 3.847, 12.375], [3.908, 0.824, 12.653], [0.677, 3.675, 14.518], [0.769, 0.904, 14.488], [3.189, 2.388, 14.611], [-0.069, 2.317, 16.702], [2.41, 0.811, 16.686], [2.376, 3.833, 16.697], [3.26, 2.332, 18.862], [0.757, 0.872, 18.849], [0.751, 3.777, 18.855], [-0.905, 3.816, 21.027], [4.13, 0.834, 21.02], [1.545, 2.321, 21.02], [3.26, 2.311, 23.176], [0.761, 3.778, 23.197], [0.746, 0.876, 23.199], [-0.08, 2.352, 25.34], [2.361, 0.793, 25.349], [2.412, 3.818, 25.364]]}}], "notes_on_the_results": {"notes": ["the search could add or remove atoms at the chemical potentials given, as if from a reservoir, and the interface energy includes what that gained; had the two crystals been their only source, with pure elements left over, the same cells would give −5.08 J/m², or less if those elements reacted in turn"]}, "run_times": ["structure search with the learned potential PET-MAD (115 atoms): 908 s on 16 vCPUs (AMD EPYC).", "r²SCAN relaxation in our DFT code (115 atoms): 223 s on 16 vCPUs (Intel Xeon).", "r²SCAN single point in our DFT code (115 atoms): 343 s on 16 vCPUs (Intel Xeon)."]}